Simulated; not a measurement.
{"formula": "Hf4NbC5", "space_group": "I4/m", "property": "Bader charges", "method": {"name": "r²SCAN, with Bader's analysis of the density", "program": "our DFT code", "known_error": "In our tests on over 100 crystals, our DFT code's and VASP's mean charges of an element differed by 0.01 e in the median, and by about 0.3 e at most, in perchlorates, where our DFT code's match a calculation with all the electrons."}, "notes": ["A Bader charge is not an oxidation state: in a salt it's usually smaller, and in an alloy it also counts how the atoms share the space.", "Our own script averages the atoms' charges, and gives any maximum of the density on a bond between two like atoms of a non-metal or metalloid to those atoms.", "Electrons between the atoms, as in an electride, count as an atom's unless the density has a maximum there.", "The values leave out spin–orbit coupling."], "structure": {"cell": {"a": 7.279, "c": 4.606}, "sites": [["Hf", "8h", 0.2004, 0.4005, 0], ["Nb", "2a", 0, 0, 0], ["C", "2b", 0, 0, 0.5], ["C", "8h", 0.0992, 0.7037, 0]], "relaxed_in": "r²SCAN", "starting_structure": "a calculated one from the Alexandria database"}, "values": {"mean_charges_e": {"Hf": 2.06, "Nb": 1.91, "C": -2.03}, "mean_basin_volumes_Å3": {"Hf": 10.9, "Nb": 11.3, "C": 13.4}}, "ground_state": {"method": "r²SCAN", "program": "our DFT code", "energy_above_hull_meV_per_atom": 2, "magnetic_order": "none"}, "run_times": {"this_property": ["Our DFT code, r²SCAN single point with Bader charges (10 atoms, 768 k-points): 33 s on 4 vCPUs (AMD EPYC)."]}}